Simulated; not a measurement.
{"formula": "YMg8Zn4", "space_group": "I4/mmm", "property": "electric field gradients and quadrupole couplings", "method": {"name": "r²SCAN", "program": "dft", "known_error": "In our tests on 74 crystals, 83 quadrupole couplings of various elements lay typically 10% from the measured ones, and within 25% four times in five, though small ones can be far off."}, "caution": "Some of these results are doubtful; see the notes after them.", "values": {"sites": null}, "structure": {"cell": {"a": 9.681, "c": 5.472}, "sites": [["Y", "2a", 0, 0, 0], ["Mg", "8i", 0.3463, 0, 0], ["Mg", "8j", 0.2863, 0.5, 0], ["Zn", "8f", 0.25, 0.25, 0.25]], "relaxed_in": "r²SCAN", "starting_structure": "a calculated one from the Alexandria database"}, "ground_state": {"method": "r²SCAN", "program": "dft", "energy_above_hull_meV_per_atom": 7, "magnetic_order": "none"}, "notes_on_the_results": {"notes": ["The gradients are for atoms at rest. Vzz is the tensor's principal value of largest size, in 10²¹ V/m², and η its asymmetry. C_Q is the size of eQVzz/h, for ⁶⁷Zn, which has spin 5/2 and Q = +122 mb (Stone, IAEA, INDC(NDS)-0833, 2021). A site's number counts its element's sites in the structure's order. None is given as a value, since a gradient at Zn didn't settle.", "The gradient at Zn didn't settle, since its Vzz of about −1.28 changes by 0.43 on a coarser mesh of k-points.", "Vzz at other sites: Y −2.16, Mg1 +0.28 (with η = 0.87, so of unsure sign), Mg2 +0.77.", "At another element's site that isn't called unsure, a coarser mesh of k-points may change the gradient by up to a quarter, or by 0.04 × 10²¹ V/m² where it is small."]}, "run_times": {"this_property": ["r²SCAN single point with electric field gradients (13 atoms, 768 k-points): 10 s on 16 vCPUs (AMD EPYC).", "r²SCAN single point with electric field gradients (13 atoms, 360 k-points): 18 s on 4 vCPUs (AMD EPYC).", "Together these used 3.9 vCPU-minutes."]}}